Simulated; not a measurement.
{"formula": "VRu4Ga3", "space_group": "I4/mmm", "property": "magnetic ground state among collinear orders", "method": {"name": "r²SCAN", "program": "dft", "known_error": "On metals of V to Ni other than oxides and halides in our tests, it told rightly whether a magnet has a net moment or is an antiferromagnet in 82 of 96, made strong magnets' net moments 14% too large on average, and gave moments to 13 of 22 that have no magnetic order. Its competing phases and elements may have used any of our builds. Put on one zero, their energies agreed within 0.13 meV per atom in nine of ten, but about one magnetic run in fifty ended in another state."}, "structure": {"cell": {"a": 4.237, "c": 11.938}, "sites": [["V", "2a", 0, 0, 0], ["Ru", "8g", 0, 0.5, 0.1253], ["Ga", "2b", 0, 0, 0.5], ["Ga", "4e", 0, 0, 0.2496]], "relaxed_in": "r²SCAN", "starting_structure": "a calculated one from the Alexandria database"}, "values": {"magnetic_order": "none", "kind_of_order_is_decided_in_this_method": true, "net_moment_μB_per_formula_unit": 0.0}, "ground_state": {"method": "r²SCAN", "program": "dft", "energy_above_hull_meV_per_atom": 1}, "notes_on_the_results": {"notes": ["No lower state came from starting with parallel or opposed spins."]}}